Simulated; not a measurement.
{"formula": "C12H20Cl2N2OPt", "space_group": "P-1", "property": "electric field gradients and quadrupole couplings", "method": {"name": "r²SCAN+rVV10", "program": "dft", "known_error": "In our tests on 74 crystals, 83 quadrupole couplings of various elements lay typically 10% from the measured ones, and within 25% four times in five, though small ones can be far off."}, "notes": ["The gradients are for atoms at rest. Vzz is the tensor's principal value of largest size. A coupling is the size of eQVzz/h, for the isotope's tabulated quadrupole moment Q (Stone, IAEA, INDC(NDS)-0833, 2021). A site's number counts its element's sites in the structure's order.", "Spin–orbit coupling is left out, which can move the gradients at and beside Pt. In our tests it moved some heavy elements' by next to nothing, and Bi's in Bi₂Se₃ by over half.", "Our tests had no ²H, and no ¹⁴N in a molecule. Where water or a CH₃, NH₃ or NH₄ group turns, a measured coupling is an average, and can be far smaller.", "The remaining notes are on the crystal's structure and ground state.", "In a crystal of molecules, the gap in r²SCAN+rVV10 was typically 35 to 45% narrower than by G₀W₀ in our tests.", "With spin–orbit coupling a gap in r²SCAN+rVV10 is usually too narrow, so it needn't be nearer the real one than the gap without."], "caution": "Some of these results are doubtful; see the notes after them.", "values": {"sites": {"N1": {"Vzz_1e21_V_per_m2": -3.47, "asymmetry": 0.46, "isotope": "14N", "quadrupole_coupling_size_MHz": 1.71, "highest_NQR_line_MHz": 1.48}, "N2": {"Vzz_1e21_V_per_m2": -2.9, "asymmetry": 0.88, "isotope": "14N", "quadrupole_coupling_size_MHz": 1.43, "highest_NQR_line_MHz": 1.39}, "H1": {"Vzz_1e21_V_per_m2": 2.59, "asymmetry": 0.09, "isotope": "2H", "quadrupole_coupling_size_MHz": 0.179, "highest_NQR_line_MHz": 0.138}, "H2": {"Vzz_1e21_V_per_m2": 2.69, "asymmetry": 0.05, "isotope": "2H", "quadrupole_coupling_size_MHz": 0.186, "highest_NQR_line_MHz": 0.142}, "H3": {"Vzz_1e21_V_per_m2": 2.67, "asymmetry": 0.05, "isotope": "2H", "quadrupole_coupling_size_MHz": 0.184, "highest_NQR_line_MHz": 0.141}, "H4": {"Vzz_1e21_V_per_m2": 2.67, "asymmetry": 0.09, "isotope": "2H", "quadrupole_coupling_size_MHz": 0.185, "highest_NQR_line_MHz": 0.143}, "H5": {"Vzz_1e21_V_per_m2": 2.69, "asymmetry": 0.05, "isotope": "2H", "quadrupole_coupling_size_MHz": 0.186, "highest_NQR_line_MHz": 0.142}, "H6": {"Vzz_1e21_V_per_m2": 2.78, "asymmetry": 0.09, "isotope": "2H", "quadrupole_coupling_size_MHz": 0.192, "highest_NQR_line_MHz": 0.149}, "H7": {"Vzz_1e21_V_per_m2": 2.86, "asymmetry": 0.08, "isotope": "2H", "quadrupole_coupling_size_MHz": 0.197, "highest_NQR_line_MHz": 0.152}, "H8": {"Vzz_1e21_V_per_m2": 2.71, "asymmetry": 0.02, "isotope": "2H", "quadrupole_coupling_size_MHz": 0.188, "highest_NQR_line_MHz": 0.141}, "H9": {"Vzz_1e21_V_per_m2": 2.76, "asymmetry": 0.01, "isotope": "2H", "quadrupole_coupling_size_MHz": 0.191, "highest_NQR_line_MHz": 0.143}, "H10": {"Vzz_1e21_V_per_m2": 3.27, "asymmetry": 0.07, "isotope": "2H", "quadrupole_coupling_size_MHz": 0.226, "highest_NQR_line_MHz": 0.174}, "H11": {"Vzz_1e21_V_per_m2": 2.71, "asymmetry": 0.05, "isotope": "2H", "quadrupole_coupling_size_MHz": 0.187, "highest_NQR_line_MHz": 0.143}, "H12": {"Vzz_1e21_V_per_m2": 2.89, "asymmetry": 0.06, "isotope": "2H", "quadrupole_coupling_size_MHz": 0.2, "highest_NQR_line_MHz": 0.153}, "H13": {"Vzz_1e21_V_per_m2": 2.82, "asymmetry": 0.06, "isotope": "2H", "quadrupole_coupling_size_MHz": 0.195, "highest_NQR_line_MHz": 0.149}, "H14": {"Vzz_1e21_V_per_m2": 3.09, "asymmetry": 0.05, "isotope": "2H", "quadrupole_coupling_size_MHz": 0.213, "highest_NQR_line_MHz": 0.163}, "H15": {"Vzz_1e21_V_per_m2": 2.8, "asymmetry": 0.12, "isotope": "2H", "quadrupole_coupling_size_MHz": 0.193, "highest_NQR_line_MHz": 0.151}, "H16": {"Vzz_1e21_V_per_m2": 3.12, "asymmetry": 0.08, "isotope": "2H", "quadrupole_coupling_size_MHz": 0.216, "highest_NQR_line_MHz": 0.166}, "H17": {"Vzz_1e21_V_per_m2": 2.76, "asymmetry": 0.01, "isotope": "2H", "quadrupole_coupling_size_MHz": 0.191, "highest_NQR_line_MHz": 0.143}, "H18": {"Vzz_1e21_V_per_m2": 2.7, "asymmetry": 0.01, "isotope": "2H", "quadrupole_coupling_size_MHz": 0.186, "highest_NQR_line_MHz": 0.14}, "H19": {"Vzz_1e21_V_per_m2": 2.77, "asymmetry": 0.02, "isotope": "2H", "quadrupole_coupling_size_MHz": 0.192, "highest_NQR_line_MHz": 0.145}, "H20": {"Vzz_1e21_V_per_m2": 2.68, "asymmetry": 0.02, "isotope": "2H", "quadrupole_coupling_size_MHz": 0.185, "highest_NQR_line_MHz": 0.14}, "Pt": {"Vzz_1e21_V_per_m2": null}, "C1": {"Vzz_1e21_V_per_m2": 4.32, "asymmetry": 0.12}, "C2": {"Vzz_1e21_V_per_m2": 3.4, "asymmetry": 0.21}, "C3": {"Vzz_1e21_V_per_m2": 3.03, "asymmetry": 0.18}, "C4": {"Vzz_1e21_V_per_m2": -0.58, "asymmetry": 0.83}, "C5": {"Vzz_1e21_V_per_m2": 1.97, "asymmetry": 0.31}, "C6": {"Vzz_1e21_V_per_m2": -3.57, "asymmetry": 0.14}, "C7": {"Vzz_1e21_V_per_m2": -0.59, "asymmetry": 0.75}, "C8": {"Vzz_1e21_V_per_m2": -3.11, "asymmetry": 0.12}, "C9": {"Vzz_1e21_V_per_m2": 0.43, "asymmetry": 0.53}, "C10": {"Vzz_1e21_V_per_m2": 3.33, "asymmetry": 0.05}, "C11": {"Vzz_1e21_V_per_m2": 2.03, "asymmetry": 0.35}, "C12": {"Vzz_1e21_V_per_m2": 1.52, "asymmetry": 0.25}, "O": {"Vzz_1e21_V_per_m2": 17.5, "asymmetry": 0.71, "isotope": "17O", "quadrupole_coupling_size_MHz": 10.8, "highest_NQR_line_MHz": 3.0}, "Cl1": {"Vzz_1e21_V_per_m2": 18.9, "asymmetry": 0.02, "Vzz_axis": "towards a neighbouring Pt", "isotope": "35Cl", "quadrupole_coupling_size_MHz": 37.4, "highest_NQR_line_MHz": 18.7}, "Cl2": {"Vzz_1e21_V_per_m2": 18.4, "asymmetry": 0.15, "Vzz_axis": "towards a neighbouring Pt", "isotope": "35Cl", "quadrupole_coupling_size_MHz": 36.3, "highest_NQR_line_MHz": 18.2}}}, "structure": {"cell": {"a": 6.347, "b": 9.827, "c": 12.466, "alpha": 107.55, "beta": 91.68, "gamma": 107.69}, "sites": [["N", "2i", 0.2072, 0.1517, 0.2827], ["N", "2i", 0.2775, 0.2107, 0.0669], ["H", "2i", 0.0264, 0.4582, 0.2515], ["H", "2i", 0.0351, -0.0006, 0.6621], ["H", "2i", 0.0728, 0.2818, 0.408], ["H", "2i", 0.1096, 0.511, 0.6246], ["H", "2i", 0.12, 0.9167, 0.2381], ["H", "2i", 0.1605, 0.6164, 0.3746], ["H", "2i", 0.1356, 0.4249, 0.0345], ["H", "2i", 0.1588, 0.1516, 0.5477], ["H", "2i", 0.2155, 0.9133, 0.4335], ["H", "2i", 0.2128, 0.1797, 0.9836], ["H", "2i", 0.2978, 0.3863, 0.3535], ["H", "2i", 0.298, 0.2001, 0.7691], ["H", "2i", 0.3366, 0.7018, 0.1119], ["H", "2i", 0.361, 0.1579, 0.2569], ["H", "2i", 0.33, 0.6561, 0.8046], ["H", "2i", 0.383, 0.1499, 0.068], ["H", "2i", 0.4111, 0.3989, 0.5517], ["H", "2i", 0.4485, 0.0158, 0.3847], ["H", "2i", 0.4345, 0.1628, 0.5828], ["H", "2i", 0.4352, 0.688, 0.5464], ["Pt", "2i", 0.0039, 0.1493, 0.1487], ["C", "2i", -0.0003, 0.4552, 0.676], ["C", "2i", 0.1317, 0.011, 0.3143], ["C", "2i", 0.2382, 0.2888, 0.3827], ["C", "2i", 0.2868, 0.0166, 0.4121], ["C", "2i", 0.296, 0.4694, 0.0871], ["C", "2i", 0.2915, 0.4204, 0.7771], ["C", "2i", 0.3176, 0.1566, 0.5142], ["C", "2i", 0.3932, 0.3716, 0.1117], ["C", "2i", 0.3981, 0.2983, 0.48], ["C", "2i", 0.4089, 0.6237, 0.1311], ["C", "2i", 0.3856, 0.3205, 0.8022], ["C", "2i", 0.4026, 0.576, 0.8197], ["O", "2i", 0.0898, 0.3572, 0.7111], ["Cl", "2i", 0.216, 0.8536, 0.0036], ["Cl", "2i", 0.305, 0.906, 0.7589]], "relaxed_in": "r²SCAN+rVV10", "starting_structure": "a measured one from the Crystallography Open Database"}, "ground_state": {"method": "r²SCAN+rVV10", "program": "dft", "energy_above_hull_meV_per_atom": 163, "magnetic_order": "none"}, "notes_on_the_results": {"notes": ["In 10²¹ V/m², Vzz comes out as +2.8 (asymmetry 0.22) at Pt. That isn't given as a value, since it's what is left of large parts that cancel, on which our codes have disagreed.", "By Löwdin's projections, Cl1's p orbital along the axis of Vzz holds 1.63 electrons, and the two across it 1.95 each on average; Cl2's p orbital along the axis of Vzz holds 1.63 electrons, and the two across it 1.95 each on average. These counts move charge from anions to cations, so they compare only between sites with like neighbours, and to about 0.03 electron. In our tests such counts followed large changes of a gradient, but not always those of about 10%.", "Where the asymmetry is near 1, Vzz's sign and axis say little."]}, "run_times": {"this_property": ["r²SCAN+rVV10 single point with electric field gradients (76 atoms, 72 k-points): 43 s on 16 vCPUs (Intel Xeon).", "r²SCAN+rVV10 single point (76 atoms, 72 k-points): 74 s on 16 vCPUs (Intel Xeon).", "Together these used 31 vCPU-minutes."]}}